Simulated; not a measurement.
{"formula": "Zr2NiRu", "space_group": "P4/mmm", "property": "plasma frequency and Fermi velocity", "method": {"name": "r²SCAN", "program": "The DFT code and BoltzTraP2 26.3.1", "known_error": "In our tests on 28 metals, its plasma frequencies missed the measured ones by 13% in the median and were mostly too high, most of all in the magnets Fe and FeSn, at 1.7 and 2.6 times the measured."}, "notes": ["BoltzTraP2 interpolated the bands from 2326 irreducible k-points. The sums over the Fermi surface are at 300 K, without spin–orbit coupling. The plasma frequency is Drude's, unscreened. All electrons are taken to have one mean free path λ, which isn't calculated. Correlations that make electrons heavier are left out.", "These are the figures of the magnetic order that is given, and can change much with that order."], "caution": "The crystal's structure or ground state is in some doubt; see the notes after the results.", "structure": {"cell": {"a": 3.243, "c": 6.422}, "sites": [["Zr", "2g", 0, 0, 0.2458], ["Ni", "1c", 0.5, 0.5, 0], ["Ru", "1d", 0.5, 0.5, 0.5]], "relaxed_in": "r²SCAN", "starting_structure": "a calculated one from the Alexandria database"}, "values": {"plasma_frequency_eV": 3.29, "rms_fermi_velocity_1e5_m_per_s": 3.72, "resistivity_times_mean_free_path_1e-16_ohm_m2": 19.4, "lowest_plasma_frequency_eV": 3.27, "highest_plasma_frequency_eV": 3.33, "resistivity_times_mean_free_path_along_best_axis_1e-16_ohm_m2": 17.1, "resistivity_times_mean_free_path_along_worst_axis_1e-16_ohm_m2": 20.7}, "ground_state": {"method": "r²SCAN", "program": "dft", "energy_above_hull_meV_per_atom": 84, "magnetic_order": "antiferromagnetic"}, "notes_on_the_results": {"notes": ["The plasma frequency is 3.27 eV in the ab plane and 3.33 along c, with a root mean square of 3.29. On their own k-mesh, these sums have 0.50 states per eV and atom at the Fermi level.", "The resistivity times λ is 20.7 × 10⁻¹⁶ Ω m² in the ab plane and 17.1 along c, with a harmonic mean of 19.4.", "The remaining notes are on the crystal's structure and ground state.", "Only some starts reach its moments, and DFT often gives such a metal moments that the real one lacks, so this one's may not be real."]}, "run_times": {"this_property": ["r²SCAN single point with band energies, 13 runs (8 atoms, 1,728 k-points, spin-polarised): from 28 s to 43 s (both of those: bands at 581 k-points) on 16 vCPUs (AMD EPYC), summing to 7.8 min.", "BoltzTraP2, band interpolation and Boltzmann transport, 5 runs (8 atoms): from 5 s (10 bands, 65 irreducible k-points) to 43 s (12 bands, 2,326 irreducible k-points) on 4 vCPUs (Intel Xeon), summing to 74 s.", "Together these used 2.2 vCPU-hours."]}}